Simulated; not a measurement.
{"formula": "SrPt2Al3", "space_group": "C2/m", "property": "plasma frequency and Fermi velocity", "method": {"name": "r²SCAN", "program": "The DFT code and BoltzTraP2 26.3.1", "known_error": "In our tests on 28 metals, its plasma frequencies missed the measured ones by 13% in the median and were mostly too high, most of all in the magnets Fe and FeSn, at 1.7 and 2.6 times the measured."}, "notes": ["BoltzTraP2 interpolated the bands from 3326 irreducible k-points. The sums over the Fermi surface are at 300 K, without spin–orbit coupling. The plasma frequency is Drude's, unscreened. All electrons are taken to have one mean free path λ, which isn't calculated. Correlations that make electrons heavier are left out."], "values": {"plasma_frequency_eV": 3.85, "rms_fermi_velocity_1e5_m_per_s": 5.84, "resistivity_times_mean_free_path_1e-16_ohm_m2": 20.4, "lowest_plasma_frequency_eV": 2.38, "highest_plasma_frequency_eV": 5.18, "resistivity_times_mean_free_path_along_best_axis_1e-16_ohm_m2": 11.9, "resistivity_times_mean_free_path_along_worst_axis_1e-16_ohm_m2": 45.9}, "structure": {"cell": {"a": 16.612, "b": 4.235, "c": 10.231, "beta": 107.34}, "sites": [["Sr", "2a", 0, 0, 0], ["Sr", "4i", 0.1591, 0, 0.7095], ["Pt", "4i", 0.1949, 0, 0.1308], ["Pt", "4i", 0.3611, 0, 0.5503], ["Pt", "4i", 0.4748, 0, 0.2277], ["Al", "2d", 0, 0.5, 0.5], ["Al", "4i", 0.0445, 0, 0.3587], ["Al", "4i", 0.215, 0, 0.3965], ["Al", "4i", 0.3242, 0, 0.0305], ["Al", "4i", 0.3689, 0, 0.792]], "relaxed_in": "r²SCAN", "starting_structure": "a calculated one from the Alexandria database"}, "ground_state": {"method": "r²SCAN", "program": "dft", "energy_above_hull_meV_per_atom": 43, "magnetic_order": "none"}, "notes_on_the_results": {"notes": ["The plasma frequency is 5.18 eV along b, 3.48 at 15° from c and 2.38 at 15° from the normal to the bc plane, with a root mean square of 3.85. On their own k-mesh, these sums have 0.32 states per eV and atom at the Fermi level.", "The resistivity times λ is 11.9 × 10⁻¹⁶ Ω m² along b, 24.1 at 14° from c and 45.9 at 14° from the normal to the bc plane, with a harmonic mean of 20.4."]}, "run_times": {"this_property": ["r²SCAN single point with band energies, 13 runs (18 atoms, 144 k-points): from 15 s (bands at 69 k-points) to 50 s (bands at 832 k-points) on 16 vCPUs (AMD EPYC), summing to 8.6 min.", "BoltzTraP2, band interpolation and Boltzmann transport, 4 runs (18 atoms): from 5 s (10 bands, 69 irreducible k-points) to 14 s (11 bands, 1,472 irreducible k-points) on 4 vCPUs (AMD EPYC), summing to 31 s.", "BoltzTraP2, band interpolation and Boltzmann transport (18 atoms, 11 bands, 3,326 irreducible k-points): 30 s on 32 vCPUs (AMD EPYC).", "Together these used 2.6 vCPU-hours."]}}